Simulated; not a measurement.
{"formula": "Fe4Pt15Cu", "space_group": "P4/mmm", "property": "electric field gradients and quadrupole couplings", "method": {"name": "r²SCAN", "program": "dft", "known_error": "These runs use the DFT code's usual PAW data, as the ground state did."}, "notes": ["The gradients are for atoms at rest. Vzz is the tensor's principal value of largest size. A coupling is the size of eQVzz/h, for the isotope's tabulated quadrupole moment Q (Stone, IAEA, INDC(NDS)-0833, 2021). A site's number counts its element's sites in the structure's order.", "Spin–orbit coupling is left out, which can move the gradients at and beside Pt. In our tests it moved some heavy elements' by next to nothing, and Bi's in Bi₂Se₃ by over half.", "The gradients are those of the magnetic state, whose order, uneven filling of the orbitals or slight distortion can give a site a gradient or an asymmetry that the structure's symmetry forbids. Where it makes a site's atoms differ, the largest is given. An NQR line leaves out the hyperfine field of that order, which would split it.", "The remaining notes are on the crystal's structure and ground state.", "r²SCAN puts the magnetic metals Cr, Fe and Co too low in energy beside many of their compounds, so one that has been made can seem unstable, most of all where that element is among its competing phases.", "r²SCAN can give a metal moments that are too large, or that the real one lacks, and can choose the wrong order."], "caution": "Some of these results are doubtful; see the notes after them.", "values": {"sites": {"Fe1": {"Vzz_1e21_V_per_m2": 0.45, "asymmetry": 0.0}, "Fe2": {"Vzz_1e21_V_per_m2": 1.05, "asymmetry": 0.0}, "Pt1": {"Vzz_1e21_V_per_m2": -3.35, "asymmetry": 0.0, "Vzz_axis": "along c"}, "Pt2": {"Vzz_1e21_V_per_m2": -5.69, "asymmetry": 0.1, "Vzz_axis": "at right angles to c"}, "Pt3": {"Vzz_1e21_V_per_m2": -5.5, "asymmetry": 0.0, "Vzz_axis": "along c"}, "Pt4": {"Vzz_1e21_V_per_m2": -4.33, "asymmetry": 0.0, "Vzz_axis": "along c"}, "Pt5": {"Vzz_1e21_V_per_m2": -5.77, "asymmetry": 0.4, "Vzz_axis": "at right angles to c"}, "Pt6": {"Vzz_1e21_V_per_m2": -6.0, "asymmetry": 0.14, "Vzz_axis": "at right angles to c"}, "Cu": {"Vzz_1e21_V_per_m2": 1.06, "asymmetry": 0.0, "isotope": "63Cu", "quadrupole_coupling_size_MHz": 5.65, "highest_NQR_line_MHz": 2.82}}}, "structure": {"cell": {"a": 3.897, "c": 19.24}, "sites": [["Fe", "2g", 0, 0, 0.1981], ["Fe", "2g", 0, 0, 0.4], ["Pt", "1c", 0.5, 0.5, 0], ["Pt", "2e", 0, 0.5, 0.5], ["Pt", "2h", 0.5, 0.5, 0.2], ["Pt", "2h", 0.5, 0.5, 0.3998], ["Pt", "4i", 0, 0.5, 0.1005], ["Pt", "4i", 0, 0.5, 0.2998], ["Cu", "1a", 0, 0, 0]], "relaxed_in": "r²SCAN", "starting_structure": "a calculated one from the Alexandria database"}, "ground_state": {"method": "r²SCAN", "program": "dft", "energy_above_hull_meV_per_atom": 3, "magnetic_order": "antiferromagnetic"}, "notes_on_the_results": {"notes": ["At Pt1, a coarser mesh of k-points changes the gradient by 11%.", "At Pt4, a coarser mesh of k-points changes the gradient by 7%.", "By Löwdin's projections in the DFT code, Pt2's d orbitals hold 9.00 electrons, and dxy + dx²−y² − (dxz + dyz)/2 − dz² is +0.07, with z along the axis of Vzz; Pt5's d orbitals hold 8.99 electrons, and dxy + dx²−y² − (dxz + dyz)/2 − dz² is +0.07, with z along the axis of Vzz; Pt6's d orbitals hold 8.99 electrons, and dxy + dx²−y² − (dxz + dyz)/2 − dz² is +0.07, with z along the axis of Vzz. These counts move charge from anions to cations, so they compare only between sites with like neighbours, and to about 0.03 electron. A positive imbalance makes Vzz more positive, but uneven p orbitals, which aren't counted, often outweigh it.", "The gradient at Pt1, Pt2, Pt3, Pt4, Pt5 and Pt6 is what is left of large parts that cancel.", "At Fe1, Fe2 and Cu, a coarser mesh of k-points may change the gradient by up to a quarter, or by 0.04 × 10²¹ V/m² where it is small.", "We haven't compared a gradient at Pt1, Pt2, Pt3, Pt4, Pt5 and Pt6 with measurement, so the known error doesn't cover it."]}, "run_times": {"this_property": ["r²SCAN single point with electric field gradients (40 atoms, 196 k-points, spin-polarised): 3.2 min on 16 vCPUs (Intel Xeon).", "r²SCAN single point with electric field gradients on a coarser k-mesh as a check (40 atoms, 128 k-points, spin-polarised): 5.6 min on 16 vCPUs (Intel Xeon).", "r²SCAN single point (40 atoms, 392 k-points, spin-polarised): 3.9 min on 16 vCPUs (AMD EPYC).", "Together these used 3.4 vCPU-hours."]}}